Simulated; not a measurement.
{"formula": "Ba3AgSb2O9", "space_group": "P-3m1", "property": "Bader charges", "method": {"name": "r²SCAN, with Bader's analysis of the density", "program": "our DFT code", "known_error": "In our tests on over 100 crystals, our DFT code's and VASP's mean charges of an element differed by 0.01 e in the median, and by about 0.3 e at most, in perchlorates, where our DFT code's match a calculation with all the electrons."}, "notes": ["Sites are numbered by element in the order of the structure's list, and are given only where an element's atoms differ by 0.05 e or more.", "A Bader charge is not an oxidation state: in a salt it's usually smaller, and in an alloy it also counts how the atoms share the space.", "Our own script averages the atoms' charges, and gives any maximum of the density on a bond between two like atoms of a non-metal or metalloid to those atoms.", "Electrons between the atoms, as in an electride, count as an atom's unless the density has a maximum there.", "The values leave out spin–orbit coupling.", "The remaining notes are on the crystal's structure and ground state.", "Without a U, r²SCAN can turn an insulating oxide or halide with moments into a metal.", "r²SCAN can give a metal moments that are too large, or that the real one lacks, and can choose the wrong order."], "caution": "The crystal's structure or ground state is in some doubt; see the notes after the results.", "structure": {"cell": {"a": 5.859, "c": 7.264}, "sites": [["Ag", "1a", 0, 0, 0], ["Ba", "1b", 0, 0, 0.5], ["Ba", "2d", "1/3", "2/3", 0.1516], ["Sb", "2d", "1/3", "2/3", 0.6636], ["O", "3f", 0.5, 0, 0.5], ["O", "6i", 0.175, 0.825, 0.8147]], "relaxed_in": "r²SCAN", "starting_structure": "a calculated one from the Alexandria database"}, "values": {"mean_charges_e": {"Ag": 1.08, "Ba": 1.6, "Sb": 2.98, "O": -1.32}, "charges_of_unlike_sites_e": {"O1": -1.36, "O2": -1.3}, "mean_basin_volumes_Å3": {"Ag": 13.4, "Ba": 22.2, "Sb": 9.1, "O": 13.1}}, "ground_state": {"method": "r²SCAN", "program": "our DFT code", "energy_above_hull_meV_per_atom": 24, "magnetic_order": "antiferromagnetic", "kind_of_order_is_decided_in_this_method": false}, "notes_on_the_results": {"notes": ["The remaining notes are on the crystal's structure and ground state.", "The magnetic order is undecided, since the lowest states are too close to rank with confidence.", "The Ag ions lie on a symmetry axis and, by a rough count from the net moment, may have their d level partly filled, and no run started from a Jahn–Teller distortion that alternates from ion to ion. So r²SCAN could have missed a gap that needs such a distortion, or an order of the orbitals or charges."]}, "run_times": {"this_property": ["Our DFT code, r²SCAN single point with Bader charges (30 atoms, 243 k-points, spin-polarised): 39 s on 16 vCPUs (AMD EPYC)."]}}